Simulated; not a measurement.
{"property": "how strain changes a point defect's energies", "host": "fcc Cu", "formula": "Cu", "defect": "Nb on a site of Cu", "symbol": "Nb_Cu", "method": "Plane-wave PAW DFT, in a supercell of 108 sites with 6×6×6 k-points, Methfessel–Paxton smearing of 0.2 eV and the defect's own symmetry, at 0 K and without vibrations, dispersion or spin–orbit coupling. It started on that site and was rattled and relaxed, and no other site was searched. PBEsol relaxed the atoms to 0.005 eV/Å without strain, and to 0.01 at each strain of the series. r²SCAN and RPBE each moved the atoms again, without strain. Each method has its own lattice and elastic constants, and its cutoff's middle is 390 eV in PBEsol, 450 eV in r²SCAN and 390 eV in RPBE. Each relaxed cell was searched for lower electronic states of that symmetry. A strained one starts from the unstrained structure and magnetic order, so another form may come lower under strain. Dipoles come from the stress less the perfect supercell's, averaged over the defect's own symmetry.", "known_error": "On about 4×4×4 k-points the main method (PBEsol, or RPBE in Fe, Co and Ni) missed 63 measured volumes of solutes and vacancies in elemental metals by just over 25% of their mean size on average, with every clear sign right, which narrowly fails a mark that was set beforehand. It was worst in iron and for both vacancies that were checked, whose contractions came out about twice the measured ones. No compound was checked. The series' departures from straight lines depend on the k-mesh, and are unsure.", "definitions": "Strain and stress are positive in tension. The conventional cell's a lies along x and its b in the plane of x and y, and tensors are listed as xx, yy, zz, yz, xz and xy. The elastic dipole is minus the formation energy's slope in the strain, with the atoms' chemical potentials fixed. The relaxation volume is that energy's slope in the pressure, where 1 Å³ is 6.24 meV/GPa. It's the crystal's change of volume at a fixed number of sites. An atom's listed neighbours are only its nearest, and may leave out bonds that are over about a tenth longer. Under biaxial strain the crystal is a film on the named plane with a free face, and under uniaxial stress a bar along the named direction with free sides, both by linear elasticity.", "notes": [], "host_crystal": {"space_group": "Fm-3m", "a_b_c_Å": {"PBEsol": [3.563, 3.563, 3.563], "r²SCAN": [3.576, 3.576, 3.576], "RPBE": [3.673, 3.673, 3.673]}, "volume_per_atom_Å3": {"PBEsol": 11.31, "r²SCAN": 11.43, "RPBE": 12.39}, "bulk_modulus_GPa": {"PBEsol": 168, "r²SCAN": 163, "RPBE": 124}, "elastic_constants_in_PBEsol_GPa": {"C11": 210, "C12": 148, "C44": 93}}, "structure_in_PBEsol": {"point_group_within_0.04_Å": "m-3m", "in_words": "One Nb has 12 Cu at 2.58 Å, and lies on a site of Cu, which in the perfect crystal has 12 neighbours at a mean 2.52 Å.", "nearest_atoms_Å": ["Nb 0.00 0.00 0.00", "Cu 1.83 1.83 0.00", "Cu 1.83 0.00 1.83", "Cu 1.83 0.00 -1.83", "Cu -1.83 1.83 0.00", "Cu -1.83 -1.83 0.00", "Cu 0.00 -1.83 -1.83", "Cu -1.83 0.00 1.83", "Cu 0.00 1.83 1.83", "Cu 0.00 -1.83 1.83", "Cu 1.83 -1.83 0.00", "Cu -1.83 0.00 -1.83", "Cu 0.00 1.83 -1.83"]}, "Bader_charges_and_volumes_in_PBEsol": "Nb +1.02 e and 13.2 Å³", "elastic_dipole_eV": {"PBEsol": [8.1, 8.1, 8.1, 0.0, 0.0, 0.0], "r²SCAN": [8.3, 8.3, 8.3, 0.0, 0.0, 0.0], "RPBE": [6.0, 6.0, 6.0, 0.0, 0.0, 0.0]}, "relaxation_volume_Å3": {"PBEsol": 7.7, "r²SCAN": 8.2, "RPBE": 7.7}, "slopes_of_the_formation_energy": {"meV_per_%_of_biaxial_strain": {"(1 1 1)": {"PBEsol": -104, "r²SCAN": -107, "RPBE": -78}}, "meV_per_%_of_strain_under_uniaxial_stress": {"[1 0 0]": {"PBEsol": -14, "r²SCAN": -14, "RPBE": -11}}}, "agreement_of_the_methods": "Each of the defect's volumes and slopes has 3 methods. Of the 3 that aren't close to zero, they agree on every sign, and their range is a median 21% of the largest size.", "series_in_PBEsol": {"hydrostatic_pressure": {"volume_change_%": [-1.5, 0.0, 1.5], "pressure_GPa": [2.62, 0.0, -2.42], "defect": {"change_in_formation_energy_meV": [126, 0, -118], "mean_distance_from_Nb_to_its_12_nearest_Cu_Å": [2.57, 2.583, 2.595]}}, "biaxial_strain_on_(1 1 1)": {"strain_%": [-2.0, -1.0, 0.0, 1.0, 2.0], "stress_GPa": [-7.39, -3.45, 0.0, 3.0, 5.59], "volume_change_per_unit_strain": 1.28, "defect": {"change_in_formation_energy_meV": [205, 102, 0, -104, -207], "mean_distance_from_Nb_to_its_12_nearest_Cu_Å": [2.563, 2.573, 2.583, 2.593, 2.604]}}, "uniaxial_stress_along_[1 0 0]": {"strain_%": [-1.0, 0.0, 1.0], "stress_GPa": [-0.84, 0.0, 0.92], "volume_change_per_unit_strain": 0.17, "defect": {"change_in_formation_energy_meV": [10, 0, -18], "mean_distance_from_Nb_to_its_12_nearest_Cu_Å": [2.582, 2.583, 2.584]}}}, "run_times": ["PBEsol relaxation, in the DFT code (108 atoms): 55 s on 16 vCPUs (AMD EPYC).", "PBEsol relaxation and search for lower states of the perfect supercell, in the DFT code (108 atoms): 97 s on 16 vCPUs (AMD EPYC).", "PBEsol relaxation and search for lower states, in the DFT code (108 atoms): 402 s on 16 vCPUs (AMD EPYC).", "PBEsol relaxations and searches for lower states under strain of the perfect supercell, in the DFT code, 3 runs (108 atoms): 188 to 778 s each on 16 vCPUs (AMD EPYC).", "PBEsol relaxations and searches for lower states under strain, in the DFT code, 3 runs (108 atoms): 682 to 2,344 s each on 16 vCPUs (AMD EPYC).", "r²SCAN relaxation and search for lower states of the perfect supercell, in the DFT code (108 atoms): 186 s on 16 vCPUs (AMD EPYC).", "r²SCAN relaxation and search for lower states, in the DFT code (108 atoms): 518 s on 16 vCPUs (AMD EPYC).", "RPBE relaxation and search for lower states of the perfect supercell, in the DFT code (108 atoms): 114 s on 16 vCPUs (AMD EPYC).", "RPBE relaxation and search for lower states, in the DFT code (108 atoms): 370 s on 16 vCPUs (AMD EPYC)."]}